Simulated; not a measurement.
{"formula": "HfVF6", "space_group": "Fm-3m", "property": "infrared spectrum", "method": {"name": "r²SCAN+U (U = 1 eV on V), from the harmonic vibrations at Γ and the Born charges, with those charges from Berry phases, and with the electronic permittivity in HSE06", "program": "dft", "known_error": "In our tests of r²SCAN on 200 measured infrared and Raman lines of 41 crystals, half of the frequencies were within 1.6% and nine in ten within 7%, soft ones worst, but no intensity was compared with a measurement; none of those tests was on a magnet."}, "notes": ["In our tests HSE06's electronic permittivity was 5% below the measured one in MnO, and 7 to 25% below PBEsol+U's in four oxides.", "By symmetry, the optical modes are A1g + Eg + T2g, seen in Raman spectra alone; 3T1u, seen in infrared spectra alone; and T1g + T2u, seen in neither.", "The magnetic order has less symmetry than the atoms, and the modes are averaged over its domains, so any splitting that it causes is left out.", "The lines are at their harmonic, transverse frequencies, and a negative one is imaginary. Stability away from Γ wasn't calculated. Intensities are areas, averaged over directions and for a mole of the formula as it's written. A relative one has the largest as 100, and is null where symmetry forbids the line. Only the main shares of the kinetic energy are given. A line with no motion named may still stretch bonds.", "The values leave out spin–orbit coupling.", "The remaining notes are on the crystal's structure and ground state.", "In our tests on five chlorides and bromides, the gap in r²SCAN with a U was up to 1.5 eV too narrow. We have tested no fluoride, whose gap may be several eV too narrow.", "r²SCAN+U can choose the wrong magnetic order, or give one to a crystal that really has none."], "caution": "Some of these results are doubtful; see the notes after them.", "values": {"infrared_active_lines": 3, "strongest_line_cm-1": 515, "its_intensity_km_per_mol": 2162, "total_intensity_km_per_mol": 2583, "highest_polar_longitudinal_frequency_cm-1": 637, "lines": [{"frequency_cm-1": -14, "symmetry": "T1g", "relative_intensity": null, "raman_active": false, "kinetic_energy": "F 100%"}, {"frequency_cm-1": 153, "symmetry": "T2u", "relative_intensity": null, "raman_active": false, "kinetic_energy": "F 100%"}, {"frequency_cm-1": 199, "symmetry": "T1u", "relative_intensity": 17, "raman_active": false, "kinetic_energy": "F 75%, Hf 24%"}, {"frequency_cm-1": 238, "symmetry": "T2g", "relative_intensity": null, "raman_active": true, "kinetic_energy": "F 100%"}, {"frequency_cm-1": 292, "symmetry": "T1u", "relative_intensity": 2, "raman_active": false, "kinetic_energy": "V 80%, Hf 17%"}, {"frequency_cm-1": 515, "symmetry": "T1u", "relative_intensity": 100, "raman_active": false, "kinetic_energy": "F 88%", "motion": "stretches Hf–F and V–F"}, {"frequency_cm-1": 546, "symmetry": "Eg", "relative_intensity": null, "raman_active": true, "kinetic_energy": "F 100%", "motion": "stretches Hf–F and V–F"}, {"frequency_cm-1": 659, "symmetry": "A1g", "relative_intensity": null, "raman_active": true, "kinetic_energy": "F 100%", "motion": "stretches Hf–F and V–F"}]}, "structure": {"cell": {"a": 8.143}, "sites": [["Hf", "4a", 0, 0, 0], ["V", "4b", 0.5, 0.5, 0.5], ["F", "24e", 0.2456, 0, 0]], "relaxed_in": "r²SCAN+U (U = 1 eV on V)", "starting_structure": "a measured one from the Crystallography Open Database"}, "ground_state": {"method": "r²SCAN+U", "program": "dft", "energy_above_hull_meV_per_atom": 0, "magnetic_order": "antiferromagnetic"}, "notes_on_the_results": {"notes": ["The Born charges, as means over directions and each element's atoms, are 4.77 for Hf, 2.24 for V and −1.17 for F. A flat surface's strongest phonon polariton, at which the permittivity is −1, lies at 598 cm⁻¹.", "The lowest vibration at Γ, at 14i cm⁻¹, is too near zero to tell whether the crystal would distort."]}, "run_times": {"this_property": ["r²SCAN+U finite-difference Γ-point phonons with their ground state (16 atoms, 36 k-points, spin-polarised): 4.3 min on 16 vCPUs (AMD EPYC).", "r²SCAN+U single point with Berry-phase polarisation, 10 runs (16 atoms, 48 k-points, spin-polarised): 54 s to 1.8 min each on 4 vCPUs (AMD EPYC), summing to 14 min.", "r²SCAN+U single point with Berry-phase polarisation (16 atoms, 48 k-points, spin-polarised): 50 s on 16 vCPUs (AMD EPYC).", "HSE06 single point (16 atoms, 8 k-points, spin-polarised): 12 s on 16 vCPUs (AMD EPYC).", "HSE06 DFPT permittivity and Born charges with their ground state (16 atoms, 8 k-points, spin-polarised): 3.2 min on 16 vCPUs (AMD EPYC).", "Together these used 3.2 vCPU-hours."]}}